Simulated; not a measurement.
{"formula": "Yb", "space_group": "Fm-3m", "property": "relaxed structure and ground state", "method": {"name": "PBE+D3", "program": "dft", "in_general": "The crystal is relaxed with density functional theory in a plane-wave PAW code, using PBE+D3, with spin. That is PBE, a GGA functional, with the D3(BJ) correction for dispersion forces. DFT starts from a learned potential's guess (PET-MAD or PET-OMat) where that lies near the starting structure, and from the starting structure too where the guess goes far. A few collinear magnetic orders are tried wherever a moment survives, and the relaxation keeps the starting symmetry unless such an order lowers it. All this is at 0 K, for perfectly ordered crystals, without zero-point energy, spin–orbit coupling or a Hubbard U."}, "notes": ["Yb's 4f electrons are in the valence. Functionals often place such levels poorly, and we haven't tested PBE+D3 on them."], "structure": {"cell": {"a": 5.091}, "sites": [["Yb", "4a", 0, 0, 0]], "relaxed_in": "PBE+D3", "starting_structure": "a measured one from the Crystallography Open Database", "before_relaxation": {"space_group": "Fm-3m", "cell": {"a": 5.486}, "sites": [["Yb", "4a", 0, 0, 0]]}}, "values": {"volume_Å3_per_atom": 33.0, "density_g_per_cm3": 8.71, "formation_energy_eV_per_atom": 0.0, "band_gap_eV": 0.0, "magnetic_order": "none"}, "measured": ["Measured at an unlisted temperature: a = 5.486 Å (Spedding et al., Acta Crystallographica, 1956; COD 9010997). The relaxed volume is 20.1% smaller."], "notes_on_the_results": {"notes": ["Relaxed Yb: space group Fm-3m, 1 atom in the primitive cell, 33.00 Å³ per atom, 8.71 g/cm³", "Neighbours: Yb has 12 Yb at 3.60 Å [cuboctahedron].", "Formation energy: 0.000 eV per atom, from fcc Yb (space group Fm-3m).", "Magnetism: no moments. No lower state came from starting with parallel spins.", "Band gap (PBE+D3): none, so it is a metal. The density of states at the Fermi level, averaged over about 0.1 eV, is 0.89 per eV per atom."]}, "run_times": {"this_calculation": ["PBE+D3 single point, 3 runs (1 atom): from 1 s (12×12×12 k-mesh, light settings) to 3 s (12×12×12 k-mesh, spin-polarised, light settings) on 4 vCPUs (AMD EPYC), summing to 6 s.", "PBE+D3 relaxation, 3 runs (1 atom): from 6 s (7×7×7 k-mesh, 9 steps) to 8 s (19×19×19 k-mesh, 4 steps) on 4 vCPUs (AMD EPYC), summing to 21 s.", "PBE+D3 single point with band energies (1 atom, 11×11×11 k-mesh, bands at 199 k-points): 2 s on 4 vCPUs (AMD EPYC).", "s-dftd3, D3 dispersion energies at several volumes (1 atom): 1 s on 4 vCPUs (AMD EPYC).", "Together these used 2.0 vCPU-minutes."]}}